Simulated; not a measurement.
{"formula": "PuCdPN", "space_group": "R-3m", "property": "electric field gradients and quadrupole couplings", "method": {"name": "r²SCAN", "program": "dft", "known_error": "In our tests on 74 crystals, none a known magnet or with a U, 83 quadrupole couplings lay typically 10% from the measured ones, but small ones can be far off, and in four salts with nearly degenerate d orbitals Fe's Mössbauer splittings were mostly 1.6 to 3 times too large."}, "notes": ["The gradients are for atoms at rest. Vzz is the tensor's principal value of largest size. A coupling is the size of eQVzz/h, for the isotope's tabulated quadrupole moment Q (Stone, IAEA, INDC(NDS)-0833, 2021).", "Spin–orbit coupling is left out, which can move the gradients at and beside Pu. In our tests it moved some heavy elements' by next to nothing, and Bi's in Bi₂Se₃ by over half.", "The gradients are those of the magnetic state, whose order, uneven filling of the orbitals or slight distortion can give a site a gradient or an asymmetry that the structure's symmetry forbids. Where it makes a site's atoms differ, the largest is given. An NQR line leaves out the hyperfine field of that order, which would split it.", "The remaining notes are on the crystal's structure and ground state.", "A partly filled 5f shell has several states in r²SCAN, and a calculation can end in one that is up to 0.1 eV per atom above the lowest, with another gap and another ranking of the magnetic orders. In our tests, r²SCAN's volumes for metals with moments on plutonium ran from 6% too small to 10% too large.", "The ground state's moments on plutonium are the spins alone, without the orbital moments that spin–orbit coupling brings. The real moments on plutonium, and their order, may be quite different, and in many such metals they vanish.", "DFT can miss strong correlation in the 5f bands of plutonium, so the real states at the Fermi level may be quite different.", "r²SCAN can give a metal moments that are too large, or that the real one lacks, and can choose the wrong order."], "caution": "Some of these results are doubtful; see the notes after them.", "values": {"sites": {"Pu": {"Vzz_1e21_V_per_m2": null}, "Cd": {"Vzz_1e21_V_per_m2": 10.4, "asymmetry": 0.0}, "P": {"Vzz_1e21_V_per_m2": 3.07, "asymmetry": 0.0}, "N": {"Vzz_1e21_V_per_m2": -2.81, "asymmetry": 0.0, "Vzz_axis": "along c (towards a neighbouring Pu)", "isotope": "14N", "quadrupole_coupling_size_MHz": 1.39, "highest_NQR_line_MHz": 1.04}}}, "structure": {"cell": {"a": 4.073, "c": 31.084}, "sites": [["Pu", "6c", 0, 0, 0.1237], ["Cd", "6c", 0, 0, 0.3013], ["P", "6c", 0, 0, 0.3944], ["N", "6c", 0, 0, 0.1927]], "relaxed_in": "r²SCAN", "starting_structure": "a calculated one from the Alexandria database"}, "ground_state": {"method": "r²SCAN", "program": "dft", "energy_above_hull_meV_per_atom": 121, "magnetic_order": "antiferromagnetic"}, "notes_on_the_results": {"notes": ["In 10²¹ V/m², Vzz comes out as +6.14 (asymmetry 0.00) at Pu. That isn't given as a value, since the f shell may be partly filled, and this calculation can't be relied on for which of its orbitals are filled.", "By Löwdin's projections, N's p orbital along the axis of Vzz holds 1.38 electrons, and the two across it 1.28 each on average. These counts move charge from anions to cations, so they compare only between sites with like neighbours, and to about 0.03 electron. In our tests an imbalance of under 0.2 electron followed the gradient poorly.", "At Cd and P, a coarser mesh of k-points may change the gradient by up to a quarter, or by 0.04 × 10²¹ V/m² where it is small.", "The remaining notes are on the crystal's structure and ground state.", "Against the structure on which the magnetic orders were first compared, the lowest one's relaxation strains the crystal by up to 2.1% and shifts atoms by up to 0.05 Å.", "The ground state's bands, in r²SCAN, touch or overlap only slightly, and that functional can close a real gap."]}, "run_times": {"this_property": ["r²SCAN single point with electric field gradients, 2 runs (16 atoms, spin-polarised): 43 s (361 k-points) and 50 s (625 k-points) on 16 vCPUs (Intel Xeon).", "r²SCAN single point (16 atoms, 361 k-points, spin-polarised): 38 s on 16 vCPUs (Intel Xeon).", "Together these used 35 vCPU-minutes."]}}